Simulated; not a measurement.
{"material": "ScPt3", "space_group": "Pm-3m (221)", "method": "Plane-wave PAW DFT in our DFT code, on a perfect, fully ordered crystal, which may really be disordered, or stable only at another pressure or temperature. The main method, r²SCAN, relaxed it at 0 K within its space group, and searched its primitive cell for a lower electronic or magnetic state. Its Fermi surface is in r²SCAN, PBEsol, LAK (the meta-GGA of Lebeda, Aschebrock and Kümmel), HSE06 and r²SCAN with spin–orbit coupling, all from that structure and any moments, with no further search. Spin–orbit coupling is left out unless it's named. The interpolated bands were cut into sheets at a row of energies, for a thermal mean at 295 K, and Chambers's formula was summed over the electrons' semiclassical orbits on them, without magnetic breakdown. Except in any section on phonons, the scattering isn't calculated. Every state is assumed to have either the same mean free path λ or the same relaxation time, whose size then cancels from the weak-field Hall coefficient.", "definitions": "The Hall tensor R is that of E = (R B) × J, and is negative for electrons. Its mean is a third of its trace. The Hall density is 1/|eR|, from that mean, and counts the carriers only for a single round pocket. ρλ is the resistivity times an equal path, and its mean is that of the mean conductivity. The Hall mobility is the size of the mean R over the mean resistivity, so in an anisotropic metal it mixes directions. It's left out where the anisotropy is extreme, or puts it above the mobility for every choice of axes. The ballistic conductance is per area of the named plane. x lies along a, y in the plane of a and b, and z at right angles to both.", "tests": "Our tests, as shares of a Hall tensor's largest component (or of 0.5e-10 m³/C, if that is more), for assumed scattering: in the main method, finer meshes and sheets moved about 4,000 metals' tensors at 0 K by a median 0.3%, about one in 100 by over 10%, and the worst by 56%. Our own sum over the triangles stands in for the orbits where the usual sheets failed, where ρλ differs over tenfold between directions, or where the tensors at 0 and 295 K lie very far apart. In PBEsol, VASP with BoltzTraP2 repeated 131 cells of up to 8 atoms within a median 2.5% for equal paths and 5% for equal times, though a tenth were over about 20% off, and the worst 73%. The finer settings moved the mean transverse magnetoresistance at 100 T nm by a median 0.3% of itself and up to 20%, where it's over 0.001%. HSE06's k-mesh is twice as coarse as the others', and neither it nor the phonons' meshes were tested.", "lab_check": "Our Hall coefficients missed their lab check, which was fixed beforehand for equal paths. In 15 nonmagnetic compounds at room temperature, two of them silicides and none an aluminide, the main method's differed from the measured ones by a median 59%, with one sign wrong, and 5 of 14 elements' signs were wrong too. For equal times the compounds' differed by 57%, with no sign wrong. With the phonons' own scattering they differed by 39%, with no sign wrong, in the 14 that gave a value. Most of the measurements are of films or were read off figures, and three doubtful ones were left out. Other studies of three of our worst misses, which we looked for only afterwards, differ from those used by up to tenfold and lie nearer to ours, so these figures may overstate our errors up to twofold.", "series": ["The Pt–Sc system: Hall coefficients", "Crystals in Pm-3m with 3 Pt and 1 X in the primitive cell: Hall coefficients", "Crystals in Pm-3m with 1 Sc and 3 X in the primitive cell: Hall coefficients"], "doubts": ["Some of these results are doubtful; see the notes after them."], "with_the_phonons'_scattering": {"method": "The linearised Boltzmann equation was solved at 295 K, at each functional's own 0 K lattice and without spin–orbit coupling, with harmonic phonons and their couplings from density-functional perturbation theory. It leaves out thermal expansion, anharmonicity, defects and all other scattering. The mean free path is ρλ over the resistivity, averaged over three axes.", "by_method": {"r²SCAN": {"Hall_coefficient_1e-10_m3_C": 2.47, "resistivity_uohm_cm": 16.0, "mean_free_path_nm": 6.34, "Hall_mobility_cm2_V_s": 15.0, "cell_lengths_A": [3.978, 3.978, 3.978]}, "PBEsol": {"Hall_coefficient_1e-10_m3_C": 2.35, "resistivity_uohm_cm": 14.3, "mean_free_path_nm": 7.09, "Hall_mobility_cm2_V_s": 16.0, "cell_lengths_A": [3.952, 3.952, 3.952]}, "RPBE": {"Hall_coefficient_1e-10_m3_C": 2.52, "resistivity_uohm_cm": 18.1, "mean_free_path_nm": 5.68, "Hall_mobility_cm2_V_s": 14.0, "cell_lengths_A": [4.033, 4.033, 4.033]}}, "the_resistivity's_lab_check": "This method missed its lab check. At room temperature the main method differed from the measured phonon-limited resistivities of 10 compounds by a factor of 1.6 on average (7 too low). Studies of one compound can differ by 70%. It differed from 16 less certain values, most of which include defects' resistance, by a factor of 1.9 on average (15 too low)."}, "Hall_coefficient_at_295_K_for_assumed_scattering_1e-10_m3_C": {"r²SCAN": {"equal_mean_free_paths": 2.9, "equal_relaxation_times": 2.11}, "PBEsol": {"equal_mean_free_paths": 2.72, "equal_relaxation_times": 2.0}, "LAK": {"equal_mean_free_paths": 2.94, "equal_relaxation_times": 2.15}, "HSE06": {"equal_mean_free_paths": 3.44, "equal_relaxation_times": 2.34}, "r²SCAN with spin–orbit coupling": {"equal_mean_free_paths": 2.44, "equal_relaxation_times": 2.12}}, "its_mean_for_equal_paths": {"sign": "All 5 methods with a value have it positive, though they share that assumption.", "range_across_methods_1e-10_m3_C": 1.0, "as_percent_of_their_mean_size": 35.0}, "from_that_mean": {"r²SCAN": {"sign": "as of holes", "Hall_density_1e22_per_cm3": 2.15, "Hall_density_per_atom": 0.338, "Hall_mobility_for_each_nm_of_path_cm2_V_s": 2.86}, "PBEsol": {"sign": "as of holes", "Hall_density_1e22_per_cm3": 2.29, "Hall_density_per_atom": 0.361, "Hall_mobility_for_each_nm_of_path_cm2_V_s": 2.65}, "LAK": {"sign": "as of holes", "Hall_density_1e22_per_cm3": 2.12, "Hall_density_per_atom": 0.334, "Hall_mobility_for_each_nm_of_path_cm2_V_s": 2.89}, "HSE06": {"sign": "as of holes", "Hall_density_1e22_per_cm3": 1.81, "Hall_density_per_atom": 0.285, "Hall_mobility_for_each_nm_of_path_cm2_V_s": 3.26}, "r²SCAN with spin–orbit coupling": {"sign": "as of holes", "Hall_density_1e22_per_cm3": 2.56, "Hall_density_per_atom": 0.403, "Hall_mobility_for_each_nm_of_path_cm2_V_s": 2.27}}, "by_band_in_r²SCAN_for_equal_paths": {"about": "The bands near the Fermi level, upwards in energy, but for those with next to no part. Two that a screw axis sticks together on a face of the zone count as one.", "bands": [{"percent_of_the_conductivity": 0.1, "part_of_the_mean_Hall_coefficient_1e-10_m3_C": 0.023}, {"percent_of_the_conductivity": 2.3, "part_of_the_mean_Hall_coefficient_1e-10_m3_C": 0.244}, {"percent_of_the_conductivity": 2.5, "part_of_the_mean_Hall_coefficient_1e-10_m3_C": 0.256}, {"percent_of_the_conductivity": 34.0, "part_of_the_mean_Hall_coefficient_1e-10_m3_C": 1.5}, {"percent_of_the_conductivity": 61.1, "part_of_the_mean_Hall_coefficient_1e-10_m3_C": 0.885}]}, "magnetoresistance": {"about": "The rise of the resistivity in a field, in % and to no finer than 0.001, for equal paths. It depends only on the field times the path. A mean is over fields and currents along x, y and z. These values have no lab check.", "transverse_mean": {"r²SCAN": {"100 T nm": 0.91, "1000 T nm": 27.0}, "PBEsol": {"100 T nm": 0.88, "1000 T nm": 26.0}, "LAK": {"100 T nm": 0.91, "1000 T nm": 27.0}, "HSE06": {"100 T nm": 0.91, "1000 T nm": 27.0}, "r²SCAN with spin–orbit coupling": {"100 T nm": 0.62, "1000 T nm": 24.0}}, "longitudinal_mean": {"r²SCAN": {"100 T nm": 0.57, "1000 T nm": 22.0}, "PBEsol": {"100 T nm": 0.53, "1000 T nm": 19.0}, "LAK": {"100 T nm": 0.59, "1000 T nm": 22.0}, "HSE06": {"100 T nm": 0.67, "1000 T nm": 24.0}, "r²SCAN with spin–orbit coupling": {"100 T nm": 0.41, "1000 T nm": 18.0}}}, "Fermi_surface": {"r²SCAN": {"rho_lambda_1e-16_ohm_m2": 10.2, "mean_speed_1e5_m_s": 5.11, "ballistic_conductance_1e15_S_m2": {"(001)": 0.72, "(110)": 0.728, "(111)": 0.762}}, "PBEsol": {"rho_lambda_1e-16_ohm_m2": 10.3, "mean_speed_1e5_m_s": 4.87, "ballistic_conductance_1e15_S_m2": {"(001)": 0.714, "(110)": 0.72, "(111)": 0.754}}, "LAK": {"rho_lambda_1e-16_ohm_m2": 10.2, "mean_speed_1e5_m_s": 5.17, "ballistic_conductance_1e15_S_m2": {"(001)": 0.72, "(110)": 0.728, "(111)": 0.761}}, "HSE06": {"rho_lambda_1e-16_ohm_m2": 10.5, "mean_speed_1e5_m_s": 5.91, "ballistic_conductance_1e15_S_m2": {"(001)": 0.687, "(110)": 0.705, "(111)": 0.739}}, "r²SCAN with spin–orbit coupling": {"rho_lambda_1e-16_ohm_m2": 10.7, "mean_speed_1e5_m_s": 4.74, "ballistic_conductance_1e15_S_m2": {"(001)": 0.683, "(110)": 0.689, "(111)": 0.719}}}, "at_0_K": {"Hall_coefficient_1e-10_m3_C": {"r²SCAN": {"equal_mean_free_paths": 2.83, "equal_relaxation_times": 2.14}}, "largest_change_of_a_component_with_finer_meshes_and_sheets_in_r²SCAN": {"equal_mean_free_paths": {"1e-10_m3_C": 0.0, "percent_of_the_largest_component": 0.0}, "equal_relaxation_times": {"1e-10_m3_C": 0.001, "percent_of_the_largest_component": 0.0}}}, "copper_calculated_likewise": {"Hall_coefficient_at_295_K_1e-10_m3_C": {"with_the_phonons'_scattering": {"r²SCAN": -0.399, "PBEsol": -0.389, "RPBE": -0.477}, "equal_mean_free_paths": {"r²SCAN": -0.357, "PBEsol": -0.358, "LAK": -0.35, "HSE06": -0.375}, "equal_relaxation_times": {"r²SCAN": -0.452, "PBEsol": -0.453, "LAK": -0.444, "HSE06": -0.472}}, "transverse_magnetoresistance_at_100_T_nm_percent": {"r²SCAN": 0.027, "PBEsol": 0.027, "LAK": 0.027, "HSE06": 0.028}}, "structure_in_r²SCAN": {"conventional_cell": {"lengths_A": [3.9782, 3.9782, 3.9782], "angles_deg": [90.0, 90.0, 90.0]}, "primitive_vectors_A": [[3.9782, 0.0, 0.0], [0.0, 3.9782, 0.0], [0.0, 0.0, 3.9782]], "fractional_sites": [["Sc", 0.0, 0.0, 0.0], ["Pt", 0.0, 0.5, 0.5], ["Pt", 0.5, 0.0, 0.5], ["Pt", 0.5, 0.5, 0.0]]}, "notes_on_the_results": {"doubts": ["In HSE06 the program warned of a possible lower state, with a gap or unpaired spins, though true metals can get that warning too. None was searched for."]}, "run_times": ["r²SCAN relaxation of the crystal, with a search for lower electronic states, in our DFT code (4 atoms): 164 s on 32 vCPUs (Intel Xeon).", "r²SCAN Fermi sheets at 295 K, with their orbits in a magnetic field, in our DFT code (4 atoms): 319 s on 16 vCPUs (Intel Xeon).", "r²SCAN Fermi sheets at 0 K, with their orbits in a magnetic field, in our DFT code, 2 runs (4 atoms): 9 to 49 s each on 16 vCPUs (AMD EPYC, AMD EPYC 9R45).", "PBEsol Fermi sheets at 295 K, with their orbits in a magnetic field, in our DFT code (4 atoms): 218 s on 16 vCPUs (Intel Xeon).", "LAK Fermi sheets at 295 K, with their orbits in a magnetic field, in our DFT code (4 atoms): 117 s on 16 vCPUs (AMD EPYC 9R45).", "HSE06 Fermi sheets at 295 K, with their orbits in a magnetic field, in our DFT code (4 atoms): 184 s on 16 vCPUs (Intel Xeon).", "r²SCAN with spin–orbit coupling Fermi sheets at 295 K, with their orbits in a magnetic field, in our DFT code (4 atoms): 117 s on 16 vCPUs (Intel Xeon).", "r²SCAN phonons and their Hall coefficient, in our DFT code (4 atoms): 449 s on 32 vCPUs (AMD EPYC).", "PBEsol relaxation of the crystal, with a search for lower electronic states, in our DFT code (4 atoms): 14 s on 32 vCPUs (AMD EPYC).", "PBEsol phonons and their Hall coefficient, in our DFT code (4 atoms): 787 s on 32 vCPUs (AMD EPYC).", "RPBE relaxation of the crystal, with a search for lower electronic states, in our DFT code (4 atoms): 30 s on 32 vCPUs (AMD EPYC 9755).", "RPBE phonons and their Hall coefficient, in our DFT code (4 atoms): 313 s on 32 vCPUs (Intel Xeon)."]}